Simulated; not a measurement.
{"material": "amorphous Zn₅₃Si₂₀Sn₁₅In₁₂ oxide", "family": "amorphous oxide semiconductors", "design": {"base": "Zn", "second": "Si", "second_percent": 20, "third": "In", "third_percent": 12, "fourth": "Sn", "fourth_percent": 15}, "nominal_atomic_percent": {"In": 4.98, "O": 58.51, "Si": 8.3, "Sn": 6.22, "Zn": 21.99}, "method": "One cell of this glass, which learned potentials quenched from the melt and DFT then relaxed. One cell's values scatter about the glass's. Springs kept the hot anions from pairing. So fast a quench leaves more disorder than a real glass has, and the composition may really crystallise or unmix. VASP then calculated the cells in r²SCAN+rVV10 at one k-point, without spin. A cell counts as relaxed if no force is over 0.15 eV/Å. A learned potential proposes how the ions follow a strain or a field, and directions in which it slides are pinned. That can leave one cell's modulus a fifth too high. The moduli are Voigt's averages, an upper bound. Neighbours are counted within 1.32 times the cation's usual distance to its three nearest anions, and their means are over the cations. The mean bond length averages each kind of bond's median. The formation energy is from the elements' crystals and molecules, whose runs had their own cutoff and k-meshes, with no correction. The electrons' responses are plain r²SCAN's. The spectrum is of independent electrons on a finer mesh, with the empty bands raised by HSE06's shift. Tauc's line is fitted where α is 30,000 to 200,000 per cm, and no gap is given where it ends well below the cells' lowest transitions. The index is at 633 nm, from ε∞ in a finite field, with that spectrum's dispersion.", "check_against_measurements": {"summary": "Against measurements on dense films and bulk glasses of oxides and oxynitrides, this method's mean error, and its root-mean-square error in a change, were: density 1% low and 5% (45 cases); Young's modulus 18% low and 21% (29 cases); index 1% high and 3% (34 cases); dielectric constant κ 3% low and 37% (76 cases); Tauc gap 13% low and 23% (31 cases, and 1 with no value). Over amorphous materials of all sorts, they were 1% high and 2% for 50 bond lengths, and 1% high and 13% for 53 coordination numbers. No formation energy or thermal conductivity was compared.", "properties": {"density": {"bar": "met", "least_change_taken_as_resolved": "12%"}, "Young's modulus": {"bar": "missed, with an error in a change of 21% (23% among films), against a bar of 11% and 64% for predicting no change", "least_change_taken_as_resolved": "26%"}, "refractive index": {"bar": "missed, with an error in a change of 4.1% among films, against a bar of 3.5% and 19% for predicting no change", "least_change_taken_as_resolved": "7%"}, "dielectric constant κ": {"bar": "missed, with an error in a change of 37% (45% among films), against a bar of 15% and 90% for predicting no change", "least_change_taken_as_resolved": "57%"}, "mean bond length": {"bar": "missed, with an error in a change of 2.7% among films, against a bar of 2% and 22% for predicting no change", "least_change_taken_as_resolved": "4%"}, "mean coordination number": {"bar": "missed, with an error in a change of 13% (15% among films), against a bar of 10% and 69% for predicting no change", "least_change_taken_as_resolved": "17%"}}}, "atoms_in_the_cell": {"In": 6, "O": 59, "Si": 8, "Sn": 6, "Zn": 22}, "density_g_per_cm3": 5.34, "youngs_modulus_gpa": 96.855, "mean_coordination": 4.69, "mean_bond_length_angstrom": 1.977, "formation_energy_ev_per_atom": -1.971, "bulk_modulus_gpa": 106.809, "shear_modulus_gpa": 35.902, "failures": [], "structure_from_the_learned_potential": {"cubic_cell_side_angstrom": 10.789, "positions_angstrom": {"In": [[0.625, 4.03, 8.312], [7.798, 5.682, 8.482], [10.694, 6.876, 6.765], [3.038, 1.691, 6.413], [3.263, 6.215, 9.699], [9.031, 0.783, 2.599]], "O": [[7.606, 2.536, 9.35], [4.449, 10.21, 9.036], [4.285, 8.007, 6.639], [8.48, 5.58, 2.743], [6.09, 5.05, 9.563], [2.977, 3.372, 5.171], [1.568, 0.979, 5.119], [4.659, 7.642, 10.512], [8.661, 9.189, 2.84], [3.718, 1.407, 3.085], [2.002, 7.478, 0.199], [7.215, 6.59, 4.87], [9.421, 0.374, 8.34], [0.174, 9.538, 0.684], [1.646, 10.215, 8.76], [0.297, 3.135, 3.995], [5.93, 3.459, 1.576], [2.035, 2.168, 8.213], [8.375, 10.676, 0.774], [9.955, 7.027, 1.094], [8.187, 4.111, 4.821], [6.7, 4.516, 6.99], [3.808, 5.27, 7.95], [7.395, 7.639, 7.843], [5.806, 8.764, 4.255], [0.516, 0.508, 2.582], [9.726, 8.503, 9.453], [3.875, 1.94, 0.053], [6.935, 0.814, 3.322], [1.318, 5.259, 6.48], [1.832, 7.488, 8.169], [9.814, 5.542, 8.127], [1.744, 7.579, 5.329], [4.774, 2.066, 7.722], [7.339, 2.075, 6.253], [0.812, 8.769, 3.187], [10.335, 2.665, 7.128], [8.112, 5.31, 0.157], [10.716, 2.623, 9.998], [3.36, 8.039, 3.312], [9.294, 2.422, 1.434], [7.091, 10.298, 9.11], [4.266, 5.743, 5.026], [10.474, 4.624, 1.128], [5.279, 9.888, 1.31], [1.449, 6.126, 3.075], [1.36, 2.732, 1.443], [9.809, 8.714, 6.397], [7.243, 8.099, 0.243], [7.082, 9.981, 6.512], [5.63, 3.429, 4.743], [3.844, 4.897, 0.502], [9.402, 0.446, 4.659], [4.0, 10.623, 6.288], [9.894, 6.135, 4.899], [2.562, 9.972, 1.456], [1.645, 4.835, 9.97], [3.882, 4.208, 2.966], [5.563, 6.077, 2.057]], "Si": [[1.071, 9.909, 2.0], [4.833, 4.662, 1.734], [8.433, 5.671, 4.365], [10.647, 2.988, 0.788], [1.848, 7.566, 3.704], [6.98, 3.558, 5.734], [9.177, 5.618, 1.306], [4.178, 4.202, 4.554]], "Sn": [[3.03, 6.436, 6.543], [5.801, 9.317, 10.237], [0.94, 8.637, 9.691], [8.543, 9.364, 7.904], [1.812, 1.998, 3.373], [9.033, 8.788, 0.796]], "Zn": [[2.632, 3.355, 0.033], [3.219, 9.384, 7.709], [6.643, 9.687, 2.775], [5.569, 2.085, 2.959], [5.566, 6.902, 3.787], [3.916, 0.574, 1.32], [10.578, 1.819, 5.444], [9.704, 9.256, 4.531], [8.321, 0.935, 10.032], [5.709, 0.295, 7.525], [3.693, 8.345, 1.365], [4.089, 9.299, 4.917], [7.018, 3.595, 10.762], [5.224, 3.886, 8.214], [0.645, 4.891, 4.543], [1.133, 5.978, 1.088], [7.499, 0.473, 5.166], [3.571, 1.237, 9.156], [0.442, 1.069, 8.566], [8.611, 2.235, 7.767], [6.402, 8.046, 6.161], [6.295, 6.407, 0.221]]}}, "structure_relaxed_by_dft": {"cubic_cell_side_angstrom": 10.762, "positions_angstrom": {"In": [[0.626, 4.027, 8.279], [7.779, 5.66, 8.482], [10.66, 6.86, 6.743], [3.024, 1.687, 6.404], [3.282, 6.198, 9.669], [9.003, 0.796, 2.603]], "O": [[7.568, 2.531, 9.321], [4.432, 10.168, 9.007], [4.286, 7.98, 6.607], [8.443, 5.584, 2.72], [6.052, 5.04, 9.552], [2.947, 3.366, 5.17], [1.556, 0.964, 5.113], [4.662, 7.619, 10.478], [8.652, 9.149, 2.835], [3.712, 1.396, 3.096], [2.022, 7.47, 0.197], [7.188, 6.565, 4.871], [9.399, 0.375, 8.31], [0.181, 9.521, 0.672], [1.655, 10.208, 8.76], [0.281, 3.121, 3.974], [5.92, 3.457, 1.586], [2.021, 2.182, 8.198], [8.375, 10.656, 0.779], [9.953, 7.012, 1.085], [8.158, 4.093, 4.787], [6.696, 4.502, 6.98], [3.801, 5.244, 7.92], [7.373, 7.616, 7.851], [5.802, 8.752, 4.235], [0.498, 0.509, 2.579], [9.705, 8.485, 9.429], [3.892, 1.95, 0.041], [6.922, 0.811, 3.31], [1.312, 5.244, 6.462], [1.845, 7.49, 8.139], [9.797, 5.544, 8.124], [1.73, 7.562, 5.317], [4.754, 2.049, 7.705], [7.306, 2.055, 6.232], [0.81, 8.744, 3.17], [10.292, 2.693, 7.098], [8.115, 5.293, 0.129], [10.676, 2.615, 9.969], [3.359, 8.03, 3.306], [9.243, 2.431, 1.429], [7.085, 10.28, 9.099], [4.246, 5.731, 5.006], [10.46, 4.608, 1.142], [5.272, 9.875, 1.297], [1.461, 6.101, 3.063], [1.357, 2.709, 1.434], [9.791, 8.7, 6.384], [7.229, 8.082, 0.267], [7.056, 9.944, 6.508], [5.605, 3.418, 4.736], [3.813, 4.892, 0.509], [9.374, 0.438, 4.653], [3.984, 10.596, 6.26], [9.867, 6.123, 4.88], [2.565, 9.963, 1.454], [1.639, 4.843, 9.933], [3.854, 4.18, 2.958], [5.535, 6.066, 2.061]], "Si": [[1.07, 9.891, 1.993], [4.809, 4.649, 1.735], [8.407, 5.657, 4.343], [10.612, 2.976, 0.788], [1.846, 7.546, 3.693], [6.96, 3.545, 5.718], [9.168, 5.608, 1.294], [4.153, 4.187, 4.545]], "Sn": [[3.022, 6.42, 6.527], [5.791, 9.29, 10.205], [0.947, 8.618, 9.669], [8.519, 9.337, 7.885], [1.803, 1.984, 3.37], [9.02, 8.765, 0.798]], "Zn": [[2.619, 3.342, 0.009], [3.203, 9.35, 7.668], [6.638, 9.651, 2.749], [5.561, 2.081, 2.966], [5.532, 6.891, 3.791], [3.921, 0.589, 1.319], [10.537, 1.809, 5.44], [9.69, 9.222, 4.519], [8.315, 0.948, 10.017], [5.704, 0.301, 7.513], [3.691, 8.329, 1.358], [4.082, 9.3, 4.871], [6.999, 3.581, 10.746], [5.21, 3.856, 8.2], [0.651, 4.872, 4.528], [1.173, 5.937, 1.07], [7.469, 0.446, 5.15], [3.527, 1.192, 9.143], [0.437, 1.067, 8.543], [8.58, 2.23, 7.74], [6.369, 8.017, 6.158], [6.291, 6.388, 0.238]]}}, "run_times": ["melt and quench on the learned potential PET-MAD-S 1.6 (with VASP's single points, to correct its pressure), 6 runs (99 to 101 atoms): 1,724 to 3,495 s each on 16 vCPUs (AMD EPYC, Intel Xeon).", "r²SCAN+rVV10 relaxation in VASP, 6 runs (99 to 101 atoms): 894 to 1,735 s each on 16 vCPUs (AMD EPYC).", "r²SCAN response to a field in VASP, 4 runs (99 to 101 atoms): 1,411 to 3,046 s each on 16 vCPUs (AMD EPYC, Intel Xeon).", "r²SCAN+rVV10 force constants in VASP, 4 runs (99 to 101 atoms): 1,793 to 2,104 s each on 16 vCPUs (AMD EPYC, Intel Xeon).", "r²SCAN+rVV10 elastic constants in VASP, 6 runs (99 to 101 atoms): 2,124 to 3,494 s each on 16 vCPUs (AMD EPYC).", "HSE06 levels in VASP, 4 runs (99 to 101 atoms): 222 to 374 s each on 16 vCPUs (AMD EPYC, Intel Xeon).", "r²SCAN optical spectrum in VASP, 4 runs (99 to 101 atoms): 1,476 to 2,737 s each on 16 vCPUs (AMD EPYC)."]}